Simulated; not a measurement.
{"formula": "Mn2Ti2O5Br2", "space_group": "I4/mmm", "property": "refractive index and optical absorption", "method": {"name": "r²SCAN+U+rVV10 by independent particles, moved to HSE06's gap, without excitons, local fields, phonons or spin–orbit coupling", "program": "dft", "known_error": "We have no test on magnets, and in our tests on 54 other crystals with direct gaps over 1.2 eV, it missed the refractive index measured below the gap by 3% on average."}, "notes": ["In a magnet one shift for all transitions is crude, and those within an ion's own shell, which colour many such crystals, are missing. Local fields would lower the index and the absorption most for light polarised perpendicular to its layers. In our tests on four layered semiconductors, that index less the one within the layers was 0.2 to 0.6 too high, so a large birefringence may be half the real one, and a small one many times too small or of the wrong sign.", "The onsets share the error of HSE06's gap. In our tests on 44 magnetic insulators of 3d metals, HSE06 missed the measured gap, mostly an edge of absorption, by 0.7 eV on average, and was usually too wide.", "The remaining notes are on the crystal's structure and ground state.", "In our tests on oxides of divalent Mn or Ni, the gap in r²SCAN with a U was mostly too narrow, by up to 1.8 eV.", "r²SCAN+U+rVV10 can choose the wrong magnetic order, or give one to a crystal that really has none."], "caution": "Some of these results are doubtful; see the notes after them.", "values": {"refractive_index_at_long_wavelengths": 2.14, "electronic_permittivity": 4.56, "refractive_index_at_589_nm": 2.23, "refractive_index_at_589_nm_by_polarisation": {"across c": 2.25, "along c": 2.17}, "birefringence_at_long_wavelengths": 0.066, "birefringence_at_589_nm": 0.079, "abbe_number": 16, "onset_of_direct_absorption_at_1_per_μm_eV": 3.24, "onset_above_band_gap_eV": 0.28, "onset_of_direct_absorption_at_10_per_μm_eV": 4.0, "direct_absorption_at_589_nm_per_μm": 0, "efficiency_of_an_ideal_solar_cell_0.5_μm_thick_by_direct_absorption_percent": 2.5}, "structure": {"cell": {"a": 3.679, "c": 25.834}, "sites": [["Mn", "4e", 0, 0, 0.3591], ["Ti", "4e", 0, 0, 0.0696], ["O", "2a", 0, 0, 0], ["O", "8g", 0, 0.5, 0.091], ["Br", "4e", 0, 0, 0.194]], "relaxed_in": "r²SCAN+U+rVV10 (U = 1.7 eV on Mn and 1.4 eV on Ti)", "starting_structure": "a calculated one from the Alexandria database"}, "ground_state": {"method": "r²SCAN+U+rVV10", "program": "dft", "energy_above_hull_meV_per_atom": 102, "magnetic_order": "antiferromagnetic"}, "notes_on_the_results": {"notes": ["Every transition is moved up by 0.66 eV, which makes the least direct gap 3.12 eV, as in HSE06. The band gap in HSE06 is 2.97 eV, and without phonons nothing is absorbed between the two.", "The transition across r²SCAN+U+rVV10's least direct gap is weak: its Kane energy 2|p|²/m is 0.14 eV, as a mean over polarisations (0.19 across c and 0.04 along c). Several states lie at each end, and the Kane energy is summed over those at one end. The first transition at that point whose mean Kane energy is 1 eV or more lies 1.66 eV higher.", "Some polarisation reaches 1 per μm at 3.16 eV, and at 3.42 eV all of them do, a spread of 0.26 eV. By axis, it is first reached at 3.16 eV across c and 3.42 eV along c.", "Up to 10 eV, the mean ε₂, smoothed by 0.1 eV, has peaks of 6.0 at 6.3 eV and 5.3 at 8.6 eV.", "Sunlight (AM1.5G) offers 2.1 mA/cm² above the band gap of 2.97 eV, of which a film 500 nm thick on a mirror, with no reflection at its front, absorbs 1.0 by direct transitions. With only the radiative loss of a perfect absorber with that gap, a film's efficiency would be 2.5%.", "The order of its spins splits polarisations that the given structure makes alike, so the spread of the onsets is unsure, and the birefringence may owe something to that order."]}, "run_times": {"this_property": ["HSE06 single point with band energies (22 atoms, 36 k-points, bands at 10 k-points, spin-polarised): 2.3 min on 16 vCPUs (Intel Xeon).", "r²SCAN+U+rVV10 single point with independent-particle optics (22 atoms, 100 k-points, 210 bands, k·p interpolation between the k-points, spin-polarised): 2.0 min on 16 vCPUs (Intel Xeon).", "r²SCAN+U+rVV10 single point with independent-particle optics (22 atoms, 100 k-points, 1 k-point for the optics, 73 empty bands, spin-polarised): 36 s on 16 vCPUs (Intel Xeon).", "Together these used 78 vCPU-minutes."]}}